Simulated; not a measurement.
{"formula": "HfTi6Sn", "space_group": "Amm2", "property": "orbital make-up of the electronic states", "method": {"name": "r²SCAN, with Löwdin's projections of the states", "program": "our DFT code", "known_error": "In our tests on 61 crystals, our DFT code and VASP agreed within 0.05 eV on a centre and 1 point on a share nine times in ten, but another choice of orbitals often changes a share by 10 to 60% of itself, and typically moves a centre by 0.1 eV, or by 0.3 for an early metal's d and 0.7 for a metal's p."}, "notes": ["Our DFT code projects the states on free atoms' orbitals, made orthogonal by Löwdin's method, and our own script averages over energy, so counts and shares are approximate.", "A shell's centre is the mean energy of the middle 80% of its filled states, over all its element's atoms, and its marks are the means around their 10% and 90% points. Its count includes its share of the bonds, so a formally empty shell has one too.", "Energies are from the Fermi level, and states are counted down to −17 eV. A shell may have gaps between its marks, so its centre is a mean and needn't be a level. Weight in a distant band can pull a mark far out, and the centre too.", "Densities of states are of both spins, and are converged to about 5%, except beside narrow peaks and in dips. Those at the Fermi level are averaged over about 0.1 eV, so beside a steep edge they take in its tail.", "The rest of the states lies in shells that aren't named, such as most elements' outer s, or in no orbital, as between the atoms. Most metals' empty p shells aren't projected on, so their neighbours' counts and shares take in part of that weight.", "These states are calculated without spin–orbit coupling, which would split Hf 5d and Sn 5p.", "The remaining notes are on the crystal's structure and ground state.", "r²SCAN can give a metal moments that are too large, or that the real one lacks, and can choose the wrong order."], "values": {"filled_shells": {"Hf 5d": {"electrons_per_atom": 3.2, "centre_eV": -1.48, "lower_mark_eV": -3.3, "upper_mark_eV": -0.4}, "Ti 3d": {"electrons_per_atom": 2.9, "centre_eV": -1.24, "lower_mark_eV": -2.8, "upper_mark_eV": -0.3}, "Sn 5s": {"electrons_per_atom": 1.4, "centre_eV": -8.21, "lower_mark_eV": -8.8, "upper_mark_eV": -5.2}, "Sn 5p": {"electrons_per_atom": 3.3, "centre_eV": -3.07, "lower_mark_eV": -4.8, "upper_mark_eV": -1.1}}, "states_at_the_fermi_level_per_eV_per_atom": 0.75, "mean_states_per_eV_per_atom_in_ranges_from_the_fermi_level": {"−1.5 to 0 eV": 1.26, "−0.3 to 0 eV": 0.83, "0 to 0.3 eV": 0.97, "0 to 1.5 eV": 1.14}, "shares_at_the_fermi_level_percent": {"Ti 3d": 76, "Hf 5d": 10, "Sn 5p": 2, "the rest": 12}, "states_at_the_fermi_level_per_eV_per_atom_of_its_element": {"Hf 5d": 0.61, "Ti 3d": 0.75, "Sn 5s": 0.016, "Sn 5p": 0.13}}, "structure": {"cell": {"a": 4.566, "b": 6.846, "c": 9.455}, "sites": [["Hf", "2a", 0, 0, 0], ["Ti", "2a", 0, 0, 0.4939], ["Ti", "2b", 0.5, 0, 0.7839], ["Ti", "4d", 0, 0.2208, 0.7452], ["Ti", "4e", 0.5, 0.2357, 0.52], ["Sn", "2b", 0.5, 0, 0.2624]], "relaxed_in": "r²SCAN", "starting_structure": "a calculated one from the Alexandria database"}, "ground_state": {"method": "r²SCAN", "program": "our DFT code", "energy_above_hull_meV_per_atom": 74, "magnetic_order": "ferromagnetic"}, "notes_on_the_results": {"notes": ["Within 1.5 eV of the Fermi level the density of states, per eV and atom and averaged over about 0.1 eV, is highest (1.68) at −0.70 eV. It stays above half of that from −1.78 to −0.18 eV, which reaches beyond those 1.5 eV. Within 1.5 eV of the Fermi level it is lowest (0.75) at −0.05 eV."]}, "run_times": {"this_property": ["Our DFT code, r²SCAN single point with density of states (8 atoms, 392 k-points, 2,160-point k-mesh for the density of states, spin-polarised): 2.1 min on 16 vCPUs (Intel Xeon)."]}}